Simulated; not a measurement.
{"formula": "HgZnGeS4", "space_group": "I-4", "property": "electric field gradients and quadrupole couplings", "method": {"name": "r²SCAN", "program": "dft", "known_error": "These runs use's own PAW data, which differ from the ground state's."}, "notes": ["The gradients are for atoms at rest. Vzz is the tensor's principal value of largest size. A coupling is the size of eQVzz/h, for the isotope's tabulated quadrupole moment Q (Stone, IAEA, INDC(NDS)-0833, 2021).", "Spin–orbit coupling is left out, which can move the gradients at and beside Hg. In our tests it moved some heavy elements' by next to nothing, and Bi's in Bi₂Se₃ by over half.", "We haven't compared a gradient at Hg with measurement, so the known error doesn't cover it.", "The remaining notes are on the crystal's structure and ground state.", "The gap in r²SCAN is typically 20 to 30% too narrow, by our tests."], "caution": "Some of these results are doubtful; see the notes after them.", "values": {"sites": {"Hg": {"Vzz_1e21_V_per_m2": -8.73, "asymmetry": 0.0, "Vzz_axis": "along c", "isotope": "201Hg", "quadrupole_coupling_size_MHz": 81.7, "highest_NQR_line_MHz": 40.8}, "Zn": {"Vzz_1e21_V_per_m2": 2.3, "asymmetry": 0.0, "isotope": "67Zn", "quadrupole_coupling_size_MHz": 6.79, "highest_NQR_line_MHz": 2.04}, "Ge": {"Vzz_1e21_V_per_m2": 0.52, "asymmetry": 0.0, "isotope": "73Ge", "quadrupole_coupling_size_MHz": 2.45, "highest_NQR_line_MHz": 0.408}, "S": {"Vzz_1e21_V_per_m2": 12.3, "asymmetry": 0.84, "isotope": "33S", "quadrupole_coupling_size_MHz": 20.7, "highest_NQR_line_MHz": 11.5}}}, "structure": {"cell": {"a": 5.252, "c": 11.426}, "sites": [["Hg", "2a", 0, 0, 0], ["Zn", "2c", 0, 0.5, 0.25], ["Ge", "2d", 0, 0.5, 0.75], ["S", "8g", 0.2136, 0.2346, 0.6327]], "relaxed_in": "r²SCAN", "starting_structure": "a calculated one, made by putting other elements into a structure from the Materials Project or the Crystallography Open Database and relaxing it with the learned potential PET-OMat"}, "ground_state": {"method": "r²SCAN", "program": "dft", "energy_above_hull_meV_per_atom": 30, "magnetic_order": "none"}, "notes_on_the_results": {"notes": ["Where the asymmetry is near 1, Vzz's sign and axis say little."]}, "run_times": {"this_property": ["r²SCAN single point with electric field gradients (7 atoms, 245 k-points): 14 s on 4 vCPUs (Intel Xeon)."]}}